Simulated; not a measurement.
{"formula": "VNi2", "space_group": "Immm", "property": "core-level shift in X-ray photoemission", "of": {"line": "V 2p", "reference": "vanadium, in space group 229"}, "method": {"name": "r²SCAN without spin–orbit coupling, with a core electron lifted to the Fermi level on one atom in a supercell of 48 atoms, and the valence electrons relaxed (ΔSCF). Our own script subtracts the reference crystal's result", "program": "VASP 6.6.1", "known_error": "In our tests on 43 lines of metals it missed the measured shifts by 0.3 eV on average, and Pd's and Pt's in intermetallics were about 0.6 too high."}, "notes": ["A positive shift is a higher binding energy than the reference's. The initial-state part is from the level's depth in the ground state, and the screening part is positive where the hole is screened less well than in the reference. Satellites, vibrations and surfaces are left out.", "The level's depth is from the crystal's own cell, and the screening part from two runs of the supercell with the same settings, with the hole and without. There the hole's atom is a species of its own, and the others may have softer PAW files.", "The reference was calculated at its measured structure."], "values": {"binding_energy_from_the_fermi_level_eV": 512.77, "binding_energy_shift_eV": 0.67, "initial_state_part_eV": 0.68, "screening_part_eV": 0.0, "counted_from": "the Fermi level", "reference_counted_from": "the Fermi level"}, "structure": {"cell": {"a": 2.501, "b": 3.534, "c": 7.535}, "sites": [["V", "2a", 0, 0, 0], ["Ni", "4i", 0, 0, 0.3318]], "relaxed_in": "r²SCAN", "starting_structure": "a measured one from the Crystallography Open Database"}, "ground_state": {"method": "r²SCAN", "program": "our DFT code", "energy_above_hull_meV_per_atom": 0, "magnetic_order": "none"}, "run_times": {"this_property": ["VASP, r²SCAN ground state with its core levels, 2 runs: 14 s (1 atom, 25×25×25 k-mesh) and 2.4 min (3 atoms, 6,561 k-points) on 16 vCPUs (AMD EPYC).", "VASP, r²SCAN ΔSCF core-level binding energy from a ground state and a core-hole run, 2 runs: 2.9 min (27 atoms, 4×4×4 k-mesh) and 21 min (48 atoms, 45 k-points) on 16 vCPUs.", "Together these used 7.2 vCPU-hours.", "Its runs, timed or not, include those on its reference."]}}